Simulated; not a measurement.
{"formula": "Ca2CoTe4O10Cl2", "space_group": "P-1", "property": "orbital make-up of the electronic states", "method": {"name": "r²SCAN+U (U = 2.3 eV on Co), with Löwdin's projections of the states", "program": "our DFT code", "known_error": "In our tests on eleven compounds of Cr to Ni, VASP's U, which acts on other orbitals than our DFT code's, gave the d states 1 to 9 points more of the valence edge, in one made the lowest empty state another band's, and moved the d states' centre up by up to 0.4 eV and the anion's p down by up to 0.6 in the five where those were compared, while another choice of orbitals often changes a share by 10 to 60% of itself."}, "notes": ["Our DFT code projects the states on free atoms' orbitals, made orthogonal by Löwdin's method, and our own script averages over energy, so counts and shares are approximate.", "A shell's centre is the mean energy of the middle 80% of its filled states, over all its element's atoms, and its marks are the means around their 10% and 90% points. Its count includes its share of the bonds, so a formally empty shell has one too.", "What a shell has below the lowest energy that is counted, as in the 2s bands of N, O and F, is left out, so its count can be short.", "Energies are from the valence-band top, and states are counted down to −12 eV, or −17 for Te 5s. A shell may have gaps between its marks, so its centre is a mean and needn't be a level. Weight in a distant band can pull a mark far out, and the centre too.", "The U lowers the filled states of the shell that it acts on and raises the empty ones, so these figures depend on its size.", "The shares of the highest filled and the lowest empty state are means over any states that are degenerate with them. Those within 0.3 eV can differ, since a flatter band nearby can outweigh that state.", "The rest of the states lies in shells that aren't named, such as most elements' outer s, or in no orbital, as between the atoms. Most metals' empty p shells aren't projected on, so their neighbours' counts and shares take in part of that weight.", "The empty d shell of Ca is projected on for the shares, and not for the counts.", "The d shell of Ca is wide enough to take in part of the neighbours' states, so its weight in the filled states can be too high.", "These states are calculated without spin–orbit coupling, which would split Te 5p.", "The remaining notes are on the crystal's structure and ground state.", "In our tests on oxides, the gap in r²SCAN with a U missed measured ones by 0.5 eV on average, and was about as often too wide as too narrow.", "r²SCAN+U can choose the wrong magnetic order, or give one to a crystal that really has none."], "caution": "The crystal's structure or ground state is in some doubt; see the notes after the results.", "values": {"filled_shells": {"Co 3d": {"electrons_per_atom": 7.2, "centre_eV": -2.35, "lower_mark_eV": -4.9, "upper_mark_eV": -0.1}, "Te 5s": {"electrons_per_atom": 1.4, "centre_eV": -8.56, "lower_mark_eV": -11.1, "upper_mark_eV": -1.4}, "Te 5p": {"electrons_per_atom": 1.9, "centre_eV": -4.55, "lower_mark_eV": -6.4, "upper_mark_eV": -1.6}, "Cl 3p": {"electrons_per_atom": 5.7, "centre_eV": -1.66, "lower_mark_eV": -3.4, "upper_mark_eV": -0.7}, "O 2p": {"electrons_per_atom": 5.1, "centre_eV": -3.04, "lower_mark_eV": -6.2, "upper_mark_eV": -1.2}}, "shares_within_0.3_eV_of_the_valence_band_top_percent": {"Co 3d": 52, "O 2p": 34, "Cl 3p": 8, "Te 5p": 3, "Te 5s": 1, "the rest": 2}, "shares_within_0.3_eV_of_the_conduction_band_bottom_percent": {"Co 3d": 49, "Te 5p": 29, "O 2p": 10, "Ca 3d": 2, "Cl 3p": 1, "the rest": 9}, "shares_of_the_highest_filled_state_percent": {"Co 3d": 46, "O 2p": 39, "Cl 3p": 8, "Te 5s": 2, "Te 5p": 2, "the rest": 2}, "shares_of_the_lowest_empty_state_percent": {"Te 5p": 59, "O 2p": 16, "Co 3d": 3, "Ca 3d": 3, "the rest": 18}}, "structure": {"cell": {"a": 5.512, "b": 7.192, "c": 8.796, "alpha": 70.18, "beta": 79.49, "gamma": 77.34}, "sites": [["Ca", "2i", 0.1681, 0.1002, 0.6044], ["Co", "1a", 0, 0, 0], ["Te", "2i", 0.3901, 0.5837, 0.6479], ["Te", "2i", 0.3906, 0.1815, 0.1139], ["Cl", "2i", 0.1061, 0.6283, 0.1499], ["O", "2i", 0.1142, 0.0531, 0.1853], ["O", "2i", 0.1658, 0.7964, 0.5412], ["O", "2i", 0.3335, 0.3986, 0.5253], ["O", "2i", 0.3515, 0.0431, 0.8693], ["O", "2i", 0.449, 0.179, 0.3263]], "relaxed_in": "r²SCAN+U (U = 2.3 eV on Co)", "starting_structure": "a calculated one from the Open Quantum Materials Database"}, "ground_state": {"method": "r²SCAN+U", "program": "our DFT code", "energy_above_hull_meV_per_atom": 0, "magnetic_order": "antiferromagnetic"}, "notes_on_the_results": {"notes": ["The remaining notes are on the crystal's structure and ground state.", "The electrons with a U may settle in several states, and this is the lowest that a search found in this cell."]}, "run_times": {"this_property": ["Our DFT code, r²SCAN+U single point with density of states, 2 runs (38 atoms, 36 k-points, 294-point k-mesh for the density of states, spin-polarised): 9.2 to 9.8 min each on 16 vCPUs (Intel Xeon).", "Of these, the runs added for the analysis of the shells (methods run: r²SCAN+U) used 2.4 vCPU-hours.", "Of these, the runs added for the analysis of the band edges (methods run: r²SCAN+U) used 2.6 vCPU-hours.", "A calculation may also rest on runs that weren't added for it."]}}